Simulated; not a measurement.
{"material": "amorphous Be₀.₈La₀.₂O₁.₁ on GaN", "family": "amorphous insulators on GaN and silicon carbide", "design": {"channel": "GaN", "host": "Be", "guest": "La", "share": 0.2, "nitrogen": 0}, "what": "one cell of amorphous Be₀.₈La₀.₂O₁.₁", "formula": "Be48La12O66", "method": "Quenched from the melt with the learned potential PET-MAD, which also gave the vibrations, and relaxed with its cell in r²SCAN (our DFT code). The gap with vibrations is from one snapshot, so its difference from the gap at rest is noisy. A gap is at Γ. It passes over one filled level for every 20 anions, and up to as many empty ones that are spread over fewer than ten atoms. The optical permittivity is from r²SCAN in VASP.", "check_against_measurements": {"summary": "Barriers for holes were compared with 18 photoemission values from three groups, mostly of simple oxides on GaN. A change of insulator within one group's values was 0.63 eV off, against 1.03 eV for predicting no change, but among the metal oxides alone it was hardly better than predicting no change. Barriers for electrons failed the same check (1.6 eV off, no better than no change), and oxynitrides, the interface's own dipole and the other properties are unchecked.", "properties": {"barrier for holes": {"bar": "missed, with an error in a change of 0.63 eV, where 0.5 was allowed and predicting no change gives 1.03", "least_change_taken_as_resolved": "0.65 eV"}}, "failed": {"barrier for electrons": "an error in a change of 1.63 eV, against a bar of 0.50 and 1.60 for predicting no change"}}, "known_limit": "Against 12 measured cases on GaN and SiC, ten of this method's conduction edges were within about 0.8 eV, as often high as low. MgO's was about 3 eV too low, and that of an oxide of Al and Ti 1.5 eV too high. So a change in the barrier for electrons between insulators was no better than predicting none.", "caveats": ["By our own rule, a cell is partly crystallised if its cations' strongest Bragg peak is over half a perfect crystal's. Glassy ones have 0.15 to 0.4 of it, and some lie between.", "The hybrid's gaps of these glasses can miss those of real films by about 2 eV either way. Silica's is 9.9 eV against a measured 8.9 (Afanas'ev and Stesmans, 2000), and MgO's barriers on GaN are 2.3 eV for holes and 0.1 for electrons, against a measured 1.2 and 2.8 (Supardan and colleagues, 2019)."], "quench_ps": 15.0, "partly_crystallised": false, "density_g_cm3": 4.026, "optical_permittivity_zz": 3.207, "gap_ev": {"r2scan": 4.743, "hse06": 5.976, "dielectric_dependent_pbe0": 7.319, "dielectric_dependent_pbe0_with_vibrations": 7.009}, "cations": {"Be": {"anions_around": 3.667, "median_bond_angstrom": 1.608}, "La": {"anions_around": 7.75, "median_bond_angstrom": 2.555}}, "largest_force_left_ev_angstrom": 0.023, "structure_from_learned_potential": {"lattice_angstrom": [[10.915, 0.0, 0.0], [0.0, 10.915, 0.0], [0.0, 0.0, 10.915]], "sites_fractional": [["La", 0.803, 0.1632, 0.7336], ["O", 0.912, 0.4865, 0.3847], ["O", 0.4181, 0.8396, 0.9603], ["O", 0.0659, 0.3667, 0.822], ["O", 0.874, 0.7235, 0.6635], ["O", 0.7817, 0.4571, 0.0456], ["O", 0.7282, 0.8736, 0.261], ["Be", 0.6759, 0.7268, 0.0432], ["O", 0.7137, 0.2933, 0.2891], ["La", 0.2163, 0.7684, 0.0147], ["O", 0.1024, 0.0345, 0.2373], ["O", 0.4566, 0.2593, 0.8555], ["O", 0.5423, 0.4235, 0.6757], ["O", 0.1333, 0.8465, 0.3801], ["Be", 0.0382, 0.524, 0.3444], ["O", 0.4847, 0.8632, 0.6112], ["Be", 0.2958, 0.4905, 0.9566], ["Be", 0.0118, 0.9544, 0.1381], ["Be", 0.7587, 0.8275, 0.4109], ["Be", 0.012, 0.0732, 0.6095], ["O", 0.2815, 0.0449, 0.9807], ["Be", 0.1626, 0.4727, 0.8071], ["Be", 0.3487, 0.8148, 0.5869], ["Be", 0.1387, 0.0347, 0.9545], ["Be", 0.5213, 0.8473, 0.0685], ["Be", 0.1717, 0.7248, 0.4583], ["Be", 0.0549, 0.6284, 0.852], ["La", 0.998, 0.412, 0.017], ["O", 0.9519, 0.2062, 0.3208], ["Be", 0.8296, 0.2581, 0.3759], ["Be", 0.611, 0.6282, 0.4828], ["Be", 0.5371, 0.1949, 0.9497], ["La", 0.9785, 0.4267, 0.5986], ["O", 0.2431, 0.2121, 0.7677], ["Be", 0.328, 0.0533, 0.4792], ["Be", 0.4029, 0.9167, 0.2495], ["Be", 0.4458, 0.4876, 0.3242], ["O", 0.1118, 0.4536, 0.2455], ["O", 0.1004, 0.766, 0.8311], ["O", 0.5354, 0.0531, 0.9235], ["Be", 0.094, 0.2228, 0.8008], ["O", 0.9296, 0.6111, 0.9161], ["Be", 0.0744, 0.1243, 0.3742], ["O", 0.9644, 0.836, 0.205], ["Be", 0.4445, 0.6323, 0.1463], ["O", 0.045, 0.1237, 0.8983], ["Be", 0.2336, 0.5135, 0.32], ["O", 0.5418, 0.5116, 0.4349], ["O", 0.3261, 0.0283, 0.3256], ["O", 0.6787, 0.692, 0.3763], ["Be", 0.5847, 0.2942, 0.1993], ["Be", 0.6075, 0.7831, 0.2823], ["O", 0.4056, 0.5718, 0.0233], ["Be", 0.9967, 0.8349, 0.3409], ["Be", 0.4141, 0.986, 0.9955], ["O", 0.0774, 0.2497, 0.1353], ["O", 0.6556, 0.8813, 0.7689], ["O", 0.6142, 0.2531, 0.0551], ["La", 0.2826, 0.1877, 0.1556], ["Be", 0.9526, 0.7775, 0.5629], ["O", 0.4908, 0.0597, 0.4727], ["La", 0.5127, 0.71, 0.8113], ["Be", 0.5574, 0.3059, 0.7646], ["Be", 0.769, 0.6352, 0.6534], ["O", 0.6825, 0.3464, 0.8334], ["O", 0.2769, 0.9477, 0.5655], ["O", 0.6557, 0.8695, 0.0126], ["La", 0.74, 0.5166, 0.2571], ["Be", 0.8312, 0.7977, 0.192], ["Be", 0.2001, 0.2384, 0.6294], ["La", 0.4217, 0.0625, 0.7156], ["O", 0.076, 0.9219, 0.0137], ["O", 0.3064, 0.4474, 0.8115], ["O", 0.6354, 0.678, 0.6172], ["La", 0.6972, 0.0557, 0.1315], ["Be", 0.4301, 0.4394, 0.085], ["O", 0.787, 0.4979, 0.6698], ["O", 0.1707, 0.2373, 0.352], ["Be", 0.3276, 0.3076, 0.832], ["O", 0.5175, 0.4315, 0.1986], ["Be", 0.5395, 0.918, 0.4768], ["O", 0.6798, 0.8987, 0.5052], ["O", 0.7866, 0.0334, 0.9101], ["Be", 0.0813, 0.3119, 0.2681], ["La", 0.3396, 0.5243, 0.5931], ["O", 0.4874, 0.8412, 0.3462], ["O", 0.1913, 0.3718, 0.5672], ["Be", 0.8015, 0.5897, 0.9799], ["O", 0.3191, 0.7241, 0.4721], ["Be", 0.365, 0.7419, 0.3366], ["O", 0.9221, 0.9955, 0.6835], ["O", 0.4745, 0.9714, 0.1367], ["Be", 0.9956, 0.1458, 0.1922], ["O", 0.3102, 0.7213, 0.703], ["O", 0.0416, 0.2042, 0.6577], ["Be", 0.1417, 0.9165, 0.5148], ["La", 0.5855, 0.2851, 0.4896], ["O", 0.3201, 0.365, 0.0389], ["O", 0.1416, 0.591, 0.4131], ["O", 0.0982, 0.7826, 0.5826], ["O", 0.912, 0.0653, 0.1105], ["O", 0.1636, 0.5574, 0.9477], ["O", 0.3292, 0.4147, 0.3799], ["O", 0.7939, 0.6848, 0.1175], ["Be", 0.1594, 0.7196, 0.7052], ["Be", 0.6345, 0.8407, 0.6274], ["O", 0.855, 0.2522, 0.9585], ["Be", 0.7355, 0.3343, 0.9727], ["Be", 0.4549, 0.0945, 0.3428], ["O", 0.5539, 0.7232, 0.1481], ["Be", 0.2543, 0.3024, 0.4488], ["O", 0.5914, 0.185, 0.6778], ["O", 0.069, 0.0396, 0.488], ["O", 0.3085, 0.1872, 0.5357], ["Be", 0.676, 0.4443, 0.7307], ["O", 0.7975, 0.2635, 0.5152], ["O", 0.4969, 0.1985, 0.2664], ["La", 0.8959, 0.846, 0.836], ["O", 0.1101, 0.5724, 0.7155], ["Be", 0.2023, 0.9309, 0.2858], ["Be", 0.9125, 0.1227, 0.9714], ["O", 0.6806, 0.6482, 0.9208], ["O", 0.9004, 0.8023, 0.4346], ["Be", 0.6563, 0.9572, 0.8919], ["O", 0.3679, 0.6071, 0.2663], ["O", 0.2919, 0.8294, 0.2194]]}, "structure_after_r2scan": {"lattice_angstrom": [[10.779, -0.083, -0.133], [-0.083, 11.01, 0.037], [-0.133, 0.037, 10.969]], "sites_fractional": [["La", 0.8074, 0.167, 0.7376], ["O", 0.9222, 0.4792, 0.3707], ["O", 0.4152, 0.8369, 0.9608], ["O", 0.0636, 0.3672, 0.8178], ["O", 0.8733, 0.7255, 0.6598], ["O", 0.7842, 0.4555, 0.049], ["O", 0.7286, 0.874, 0.2608], ["Be", 0.6753, 0.7251, 0.0471], ["O", 0.7065, 0.2845, 0.2898], ["La", 0.21, 0.7661, 0.0152], ["O", 0.1147, 0.0287, 0.2124], ["O", 0.4608, 0.2594, 0.8551], ["O", 0.5406, 0.42, 0.6714], ["O", 0.1351, 0.8527, 0.3802], ["Be", 0.0475, 0.528, 0.3367], ["O", 0.4882, 0.87, 0.6122], ["Be", 0.2933, 0.4938, 0.9518], ["Be", 0.0128, 0.953, 0.1277], ["Be", 0.7599, 0.8291, 0.4124], ["Be", 0.014, 0.0718, 0.6163], ["O", 0.2793, 0.0383, 0.9748], ["Be", 0.1614, 0.4733, 0.8012], ["Be", 0.3522, 0.8184, 0.5878], ["Be", 0.1341, 0.0299, 0.9466], ["Be", 0.5212, 0.8455, 0.0695], ["Be", 0.1745, 0.7285, 0.4579], ["Be", 0.0513, 0.6271, 0.8474], ["La", 0.9985, 0.4099, 0.0128], ["O", 0.9278, 0.1648, 0.3272], ["Be", 0.8202, 0.2399, 0.3764], ["Be", 0.6142, 0.6267, 0.4801], ["Be", 0.5391, 0.1918, 0.9492], ["La", 0.9787, 0.4257, 0.589], ["O", 0.2447, 0.2173, 0.7745], ["Be", 0.3292, 0.0556, 0.4789], ["Be", 0.4044, 0.9144, 0.2478], ["Be", 0.4494, 0.4829, 0.3256], ["O", 0.1287, 0.4674, 0.2371], ["O", 0.1016, 0.7627, 0.8269], ["O", 0.5347, 0.0506, 0.9236], ["Be", 0.0962, 0.2262, 0.8022], ["O", 0.9275, 0.6112, 0.917], ["Be", 0.0513, 0.1434, 0.403], ["O", 0.9655, 0.839, 0.2028], ["Be", 0.443, 0.6282, 0.1501], ["O", 0.0468, 0.131, 0.903], ["Be", 0.2446, 0.5223, 0.3221], ["O", 0.5532, 0.5064, 0.4299], ["O", 0.3236, 0.0274, 0.3247], ["O", 0.681, 0.6931, 0.3765], ["Be", 0.5797, 0.2898, 0.1977], ["Be", 0.6083, 0.7829, 0.2828], ["O", 0.3993, 0.5673, 0.0296], ["Be", 0.9974, 0.8407, 0.3394], ["Be", 0.4136, 0.9816, 0.9932], ["O", 0.0684, 0.2552, 0.1515], ["O", 0.6605, 0.8775, 0.7719], ["O", 0.6145, 0.2518, 0.0551], ["La", 0.2747, 0.1735, 0.1465], ["Be", 0.9541, 0.778, 0.5616], ["O", 0.494, 0.0636, 0.4676], ["La", 0.5146, 0.7142, 0.8137], ["Be", 0.5592, 0.3062, 0.764], ["Be", 0.7682, 0.6355, 0.6488], ["O", 0.6854, 0.3526, 0.8325], ["O", 0.2798, 0.9507, 0.5661], ["O", 0.6564, 0.8671, 0.0138], ["La", 0.7391, 0.5126, 0.2579], ["Be", 0.8305, 0.7975, 0.1945], ["Be", 0.2024, 0.242, 0.6358], ["La", 0.4161, 0.0691, 0.72], ["O", 0.065, 0.9172, 0.9992], ["O", 0.3084, 0.4524, 0.8107], ["O", 0.6313, 0.6774, 0.6152], ["La", 0.7017, 0.0567, 0.1364], ["Be", 0.4242, 0.4337, 0.0821], ["O", 0.787, 0.4985, 0.66], ["O", 0.1445, 0.2528, 0.3714], ["Be", 0.3294, 0.3135, 0.8509], ["O", 0.5114, 0.4268, 0.1977], ["Be", 0.5415, 0.9225, 0.4778], ["O", 0.6832, 0.8997, 0.5061], ["O", 0.7869, 0.0347, 0.91], ["Be", 0.0993, 0.3316, 0.2641], ["La", 0.3444, 0.5275, 0.5962], ["O", 0.4902, 0.8436, 0.3463], ["O", 0.1972, 0.3746, 0.5758], ["Be", 0.8014, 0.5884, 0.9843], ["O", 0.3234, 0.7292, 0.4729], ["Be", 0.3677, 0.7438, 0.3388], ["O", 0.9249, 0.9973, 0.6912], ["O", 0.4737, 0.9686, 0.1354], ["Be", 0.9958, 0.1377, 0.2014], ["O", 0.3131, 0.7232, 0.702], ["O", 0.0447, 0.2045, 0.6569], ["Be", 0.1431, 0.9189, 0.5144], ["La", 0.5826, 0.2841, 0.4899], ["O", 0.3172, 0.3558, 0.0214], ["O", 0.1473, 0.5935, 0.4141], ["O", 0.101, 0.7833, 0.5805], ["O", 0.9142, 0.0637, 0.1069], ["O", 0.1615, 0.5569, 0.9429], ["O", 0.3314, 0.4143, 0.3862], ["O", 0.7938, 0.683, 0.1231], ["Be", 0.1605, 0.7188, 0.7033], ["Be", 0.636, 0.842, 0.6279], ["O", 0.8532, 0.2518, 0.9597], ["Be", 0.7348, 0.335, 0.9737], ["Be", 0.452, 0.0951, 0.3386], ["O", 0.5516, 0.7224, 0.1498], ["Be", 0.2513, 0.3072, 0.4565], ["O", 0.5925, 0.1857, 0.6807], ["O", 0.0672, 0.0394, 0.4946], ["O", 0.3082, 0.1886, 0.5372], ["Be", 0.6773, 0.4449, 0.7256], ["O", 0.7987, 0.263, 0.5156], ["O", 0.4833, 0.1973, 0.2566], ["La", 0.8941, 0.8455, 0.8369], ["O", 0.1067, 0.5727, 0.7119], ["Be", 0.2034, 0.9319, 0.2821], ["Be", 0.9109, 0.1232, 0.9729], ["O", 0.6769, 0.6446, 0.9283], ["O", 0.9027, 0.8054, 0.4327], ["Be", 0.6585, 0.9567, 0.8936], ["O", 0.3715, 0.6063, 0.2728], ["O", 0.2912, 0.8265, 0.2206]]}, "run_times": ["r²SCAN and HSE06 on the channel's crystal in our DFT code (4 atoms): 11 s on 16 vCPUs (Intel Xeon).", "melt, quench and vibrations of the glass with PET-MAD, 6 runs (126 atoms): 3,064 to 4,142 s each on 4 vCPUs (AMD EPYC).", "r²SCAN relaxation of the glass in our DFT code, 6 runs (126 atoms): 111 to 193 s each on 16 vCPUs (AMD EPYC, Intel Xeon).", "levels of the glass in our DFT code, once with HSE06 and twice with dielectric-dependent PBE0, 6 runs (126 atoms): 184 to 277 s each on 16 vCPUs (AMD EPYC, Intel Xeon).", "melt and quench of the insulator on the channel with PET-MAD, 10 runs (324 atoms): 1,222 to 2,664 s each on 16 vCPUs (AMD EPYC, Intel Xeon).", "r²SCAN relaxation of the stack in our DFT code, 10 runs (414 atoms): 381 to 1,903 s each on 16 vCPUs (Intel Xeon)."]}